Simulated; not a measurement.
{"formula": "LaFe3(BO3)4", "space_group": "R32", "property": "surface energy and band edges", "of": {"face": "(0 1 -1 2)", "termination": "half a plane of O, with FeB at 0.49 Å, half a plane of O at 0.63 Å and O at 0.84 Å beneath it as cut"}, "method": {"name": "r²SCAN+U (U = 2.5 eV on Fe) on a slab, with HSE06 for the band edges that are marked so", "program": "dft", "known_error": "Magnets with a gap are untested, and on ten faces of other crystals ionisation energies were on average 0.8 eV too low in r²SCAN and 0.4 eV off in HSE06, and up to 1.7 and 1.1 too low. No slab in those tests had a U."}, "notes": ["The slab was started in the crystal's magnetic order, and no other was tried at the face.", "The band edges are the crystal's own, and leave out the face's states in the gap.", "The moments are sizes, for each element's outermost atoms, however deep those lie. Each is within a sphere whose radius is about 0.4 of its atom's shortest bond, so a change in that bond at the face changes the value by that alone.", "The cut isn't flat, but goes round some atoms.", "The cut breaks 10.2 Fe–O (1.96 to 2.07 Å) and 3.4 La–O (2.44 Å) bonds per nm², for the two new faces together.", "With a U, the d or f electrons at a face may have several states, and no other was sought.", "The slab is bare and stoichiometric. A learned potential (PET-OMat) chose its cut and starting positions, from which r²SCAN+U relaxed it, with its middle held. A reconstruction may have been missed.", "The remaining notes are on the crystal's structure and ground state.", "In our tests on oxides, the gap in r²SCAN with a U missed measured ones by 0.5 eV on average, and was about as often too wide as too narrow.", "r²SCAN+U can choose the wrong magnetic order, or give one to a crystal that really has none."], "caution": "Some of these results are doubtful; see the notes after them.", "structure": {"cell": {"a": 9.643, "c": 7.686}, "sites": [["La", "3a", 0, 0, 0], ["Fe", "9d", 0.5507, 0, 0], ["B", "3b", 0, 0, 0.5], ["B", "9e", 0.4458, 0, 0.5], ["O", "9e", 0.5891, 0, 0.5], ["O", "9e", 0.8565, 0, 0.5], ["O", "18f", 0.026, 0.2163, 0.1879]], "relaxed_in": "r²SCAN+U (U = 2.5 eV on Fe)", "starting_structure": "a measured one from the Crystallography Open Database", "slab": {"atoms": 200, "thickness_A": 17.5, "surface_cell": {"a": 9.64, "b": 12.26, "gamma": 90.0}}}, "values": {"surface_energy_J_per_m2": 1.02, "ionisation_energy_eV": 6.56, "electron_affinity_eV": 3.96, "ionisation_energy_hse06_eV": 7.33, "electron_affinity_hse06_eV": 3.64, "gap_at_face_eV": 1.8, "filled_surface_states_above_valence_top_eV": 0.37, "empty_surface_states_below_conduction_bottom_eV": 0.43, "tensile_surface_stress_averaged_over_directions_N_per_m": 1.6, "outer_atoms_move_out_from_slab_middle_A": {"O": -0.26}, "moment_within_spheres_of_topmost_atoms_μB": {"Fe": 3.79}, "their_moment_within_spheres_in_the_crystal_μB": {"Fe": 4.03}}, "ground_state": {"method": "r²SCAN+U", "program": "dft", "energy_above_hull_meV_per_atom": 15, "magnetic_order": "antiferromagnetic"}, "notes_on_the_results": {"notes": ["The surface stress isn't converged with thickness: a thinner slab gives 1.3 N/m."]}, "run_times": {"this_property": ["The learned potential PET-OMat, first guess at the structure, which DFT may not use (40 atoms): 11 s on 4 vCPUs (AMD EPYC).", "The learned potential PET-OMat, screening and relaxations of candidate slabs, 5 runs: from 9 s (at most 96 atoms) to 13 min (at most 200 atoms, 8 faces) on 16 vCPUs, summing to 28 min.", "r²SCAN+U single point, 18 runs (spin-polarised): from 13 s (40 atoms, 45 k-points) to 8.4 min (320 atoms, 4 k-points, cell with vacuum) on 16 vCPUs, summing to 43 min.", "r²SCAN+U relaxation in a fixed cell, 6 runs (spin-polarised, cell with vacuum): from 62 s (120 atoms, 4 k-points, 7 steps) to 16 min (200 atoms, 4 k-points, 9 steps) on 16 vCPUs, summing to 32 min.", "r²SCAN+U relaxation in a fixed cell, 2 runs (320 atoms, 4 k-points, spin-polarised, cell with vacuum): 6.0 min (6 steps) and 6.2 min (7 steps) on 32 vCPUs (AMD EPYC).", "r²SCAN+U single point with band energies, 4 runs (spin-polarised): from 10 s (40 atoms, 3×3×3 k-mesh, bands at 1 k-point) to 17 min (320 atoms, 4 k-points, bands at 14 k-points, cell with vacuum) on 16 vCPUs, summing to 39 min.", "r²SCAN+U single point with band energies (320 atoms, 4 k-points, bands at 14 k-points, spin-polarised, cell with vacuum): 35 min on 32 vCPUs (Intel Xeon).", "HSE06 single point with band energies (40 atoms, 3×3×3 k-mesh, bands at 2 k-points, spin-polarised): 92 s on 16 vCPUs (Intel Xeon).", "HSE06 single point, 4 runs (spin-polarised, cell with vacuum): from 1.8 min (80 atoms, 4 k-points) to 4.8 min (120 atoms, 2 k-points) on 16 vCPUs, summing to 13 min.", "Together these used 67 vCPU-hours.", "These runs were for 4 cuts of its faces together."]}}